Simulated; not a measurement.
{"formula": "(O2)Zn2F5", "space_group": "Cmmm", "property": "Bader charges", "method": {"name": "r²SCAN, with Bader's analysis of the density", "program": "our DFT code", "known_error": "In our tests on over 100 crystals, our DFT code's and VASP's mean charges of an element differed by 0.01 e in the median, and by about 0.3 e at most, in perchlorates, where our DFT code's match a calculation with all the electrons."}, "notes": ["Sites are numbered by element in the order of the structure's list, and are given only where an element's atoms differ by 0.05 e or more.", "A Bader charge is not an oxidation state: in a salt it's usually smaller, and in an alloy it also counts how the atoms share the space.", "Our own script averages the atoms' charges, and gives any maximum of the density on a bond between two like atoms of a non-metal or metalloid to those atoms.", "Electrons between the atoms, as in an electride, count as an atom's unless the density has a maximum there.", "The remaining notes are on the crystal's structure and ground state.", "r²SCAN can give a metal moments that are too large, or that the real one lacks, and can choose the wrong order."], "caution": "The crystal's structure or ground state is in some doubt; see the notes after the results.", "structure": {"cell": {"a": 4.084, "b": 12.678, "c": 3.976}, "sites": [["Zn", "4i", 0, 0.1548, 0], ["O", "4j", 0, 0.4546, 0.5], ["F", "2a", 0, 0, 0], ["F", "4i", 0, 0.3149, 0], ["F", "4j", 0, 0.1457, 0.5]], "relaxed_in": "r²SCAN", "starting_structure": "a calculated one from the Alexandria database"}, "values": {"mean_charges_e": {"Zn": 1.57, "O": 0.22, "F": -0.72}, "charges_of_unlike_sites_e": {"F1": -0.75, "F2": -0.76, "F3": -0.66}, "mean_basin_volumes_Å3": {"Zn": 8.3, "O": 10.4, "F": 13.1}}, "ground_state": {"method": "r²SCAN", "program": "our DFT code", "energy_above_hull_meV_per_atom": 41, "magnetic_order": "ferromagnetic"}, "notes_on_the_results": {"notes": ["The remaining notes are on the crystal's structure and ground state.", "The crystal's O₂ or O₃ groups have unpaired electrons, which r²SCAN spreads into a band. The superoxides of K, Rb and Cs are really insulators (Kováčik et al., 2012, arXiv:1206.1423), and this crystal may well be one too."]}, "run_times": {"this_property": ["Our DFT code, r²SCAN single point with Bader charges (9 atoms, 864 k-points, spin-polarised): 19 s on 16 vCPUs (AMD EPYC)."]}}